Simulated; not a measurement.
{"formula": "Ba2ZnB2S6", "space_group": "C2/m", "property": "band gap under pressure", "method": {"name": "r²SCAN, from cells of slightly less and more volume with the shape and atoms relaxed, at 0 K", "program": "dft", "known_error": "In our tests of r²SCAN on nine mostly stiff crystals without moments, the gap's dE/d ln V was on average 1.0 eV from the measured one and its dE/dP 7 meV per GPa, though a soft crystal's error per GPa can be many times that."}, "notes": ["The remaining notes are on the crystal's structure and ground state.", "The gap in r²SCAN is typically 20 to 30% too narrow, by our tests."], "caution": "Some of these results are doubtful; see the notes after them.", "structure": {"cell": {"a": 11.6, "b": 6.363, "c": 7.447, "beta": 115.45}, "sites": [["Ba", "4i", 0.1999, 0, 0.7003], ["Zn", "2a", 0, 0, 0], ["B", "4i", 0.4537, 0, 0.2274], ["S", "4i", 0.2869, 0, 0.171], ["S", "8j", 0.0444, 0.2536, 0.2702]], "relaxed_in": "r²SCAN", "starting_structure": "a calculated one from the Alexandria database"}, "values": {"gap_slope_with_pressure_meV_per_GPa": -28.6, "gap_slope_with_log_volume_eV": 1.06, "least_direct_gap_slope_with_log_volume_eV": 0.8, "hydrostatic_bulk_modulus_GPa": 37.0}, "ground_state": {"method": "r²SCAN", "program": "dft", "energy_above_hull_meV_per_atom": 91, "band_gap_eV": 1.43, "magnetic_order": "none"}, "notes_on_the_results": {"notes": ["With 2% less and more volume (steps of 0.02 in ln V), and the shape and atoms relaxed, the pressure changes by +0.78 and −0.70 GPa, which is a bulk modulus of 37.0 GPa. Each 1% of volume changes a by 0.42%, b by 0.09% and c by 0.41%, and the angles too.", "The r²SCAN gap changes by −22 meV when squeezed and by +20 meV when stretched, so dE/d ln V is 1.06 eV and dE/dP is −28.6 meV per GPa.", "The least direct gap changes by −18 meV when squeezed and by +14 meV when stretched, so its dE/d ln V is 0.80 eV and its dE/dP is −21.5 meV per GPa.", "In this method a strain lowers the structure's energy, so it is mechanically unstable, and these results are for it with its symmetry kept.", "A slope of under 1 eV in the volume is within the method's error, so even its sign is unsure."]}, "run_times": {"this_property": ["r²SCAN relaxation in a fixed cell, 7 runs (11 atoms, 180 k-points): from 6 s (2 steps) to 17 s (4 steps) on 16 vCPUs, summing to 83 s.", "r²SCAN single point with band energies, 3 runs (11 atoms, 36 k-points): from 9 s (bands at 48 k-points) to 24 s (bands at 55 k-points) on 4 vCPUs (Intel Xeon), summing to 46 s.", "Together these used 25 vCPU-minutes."]}}